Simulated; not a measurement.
{"formula": "CaBe2N2", "space_group": "I4/mcm", "property": "shifts of the vibrations at Γ with pressure", "method": {"name": "harmonic modes at Γ, from force constants by perturbation theory in r²SCAN, in cells with 2% less and more volume, with the shape and atoms relaxed", "program": "The DFT code, with our own scripts for the modes and their slopes", "known_error": "In our tests on 14 insulators without moments, half of 62 measured slopes, all under 10 cm⁻¹ per GPa, were met within 0.4, and nine in ten within 1.1."}, "notes": ["A Grüneisen parameter is −d ln ν/d ln V, and a slope is that times the frequency over the bulk modulus, both at zero pressure and 0 K.", "In our tests, two codes' Grüneisen parameters differed by up to 0.15 for lines above 170 cm⁻¹, and mostly by up to 0.4 for those from 90 to 150, and none under 90 was compared. For a line near 90 cm⁻¹ that pressure softens fast, they were −5.9 and −4.4.", "Polar modes are taken at their transverse frequencies.", "The remaining notes are on the crystal's structure and ground state.", "The gap in r²SCAN is typically 20 to 30% too narrow, by our tests."], "structure": {"cell": {"a": 5.534, "c": 6.843}, "sites": [["Ca", "4a", 0, 0, 0.25], ["Be", "8h", 0.1259, 0.6259, 0], ["N", "8h", 0.3305, 0.8305, 0]], "relaxed_in": "r²SCAN", "starting_structure": "a measured one from the Crystallography Open Database"}, "values": {"highest_mode_slope_cm-1_per_GPa": 8.3, "highest_mode_gruneisen_parameter": 0.74, "least_gruneisen_parameter_of_modes_from_50_cm-1": -0.34, "modes": [{"frequency_cm-1": 146, "symmetry": "Eg", "allowed_in": "Raman", "gruneisen_parameter": 1.1, "slope_cm-1_per_GPa": 1.6, "kinetic_energy_and_motion": "Ca 91%"}, {"frequency_cm-1": 189, "symmetry": "B1u", "allowed_in": "neither Raman nor infrared", "gruneisen_parameter": 1.53, "slope_cm-1_per_GPa": 2.9, "kinetic_energy_and_motion": "N 90%"}, {"frequency_cm-1": 194, "symmetry": "A2u", "allowed_in": "infrared", "gruneisen_parameter": 3.63, "slope_cm-1_per_GPa": 7.1, "kinetic_energy_and_motion": "Ca 51%, N 43%"}, {"frequency_cm-1": 205, "symmetry": "A2g", "allowed_in": "neither Raman nor infrared", "gruneisen_parameter": 3.19, "slope_cm-1_per_GPa": 6.6, "kinetic_energy_and_motion": "Ca 95%"}, {"frequency_cm-1": 236, "symmetry": "Eg", "allowed_in": "Raman", "gruneisen_parameter": 1.48, "slope_cm-1_per_GPa": 3.5, "kinetic_energy_and_motion": "N 85%"}, {"frequency_cm-1": 247, "symmetry": "Eu", "allowed_in": "infrared", "gruneisen_parameter": 2.33, "slope_cm-1_per_GPa": 5.8, "kinetic_energy_and_motion": "Ca 52%, N 34%"}, {"frequency_cm-1": 272, "symmetry": "B1g", "allowed_in": "Raman", "gruneisen_parameter": 1.42, "slope_cm-1_per_GPa": 3.9, "kinetic_energy_and_motion": "N 86%"}, {"frequency_cm-1": 545, "symmetry": "Eg", "allowed_in": "Raman", "gruneisen_parameter": -0.14, "slope_cm-1_per_GPa": -0.8, "kinetic_energy_and_motion": "Be 77%"}, {"frequency_cm-1": 609, "symmetry": "A2u", "allowed_in": "infrared", "gruneisen_parameter": -0.34, "slope_cm-1_per_GPa": -2.1, "kinetic_energy_and_motion": "Be 73%, N 24%"}, {"frequency_cm-1": 610, "symmetry": "A2g", "allowed_in": "neither Raman nor infrared", "gruneisen_parameter": 0.38, "slope_cm-1_per_GPa": 2.3, "kinetic_energy_and_motion": "N 91%"}, {"frequency_cm-1": 617, "symmetry": "B1u", "allowed_in": "neither Raman nor infrared", "gruneisen_parameter": -0.07, "slope_cm-1_per_GPa": -0.5, "kinetic_energy_and_motion": "Be 90%"}, {"frequency_cm-1": 641, "symmetry": "Eu", "allowed_in": "infrared", "gruneisen_parameter": 0.55, "slope_cm-1_per_GPa": 3.6, "kinetic_energy_and_motion": "N 76%, Be 23%"}, {"frequency_cm-1": 681, "symmetry": "A1g", "allowed_in": "Raman", "gruneisen_parameter": 0.44, "slope_cm-1_per_GPa": 3.0, "kinetic_energy_and_motion": "N 66%, Be 34%"}, {"frequency_cm-1": 726, "symmetry": "B1g", "allowed_in": "Raman", "gruneisen_parameter": 0.95, "slope_cm-1_per_GPa": 6.9, "kinetic_energy_and_motion": "Be 86%; stretches Be–N"}, {"frequency_cm-1": 735, "symmetry": "A2g", "allowed_in": "neither Raman nor infrared", "gruneisen_parameter": 1.0, "slope_cm-1_per_GPa": 7.4, "kinetic_energy_and_motion": "Be 90%; stretches Be–N"}, {"frequency_cm-1": 866, "symmetry": "Eu", "allowed_in": "infrared", "gruneisen_parameter": 0.66, "slope_cm-1_per_GPa": 5.8, "kinetic_energy_and_motion": "Be 93%; stretches Be–N"}, {"frequency_cm-1": 869, "symmetry": "B2g", "allowed_in": "Raman", "gruneisen_parameter": 0.67, "slope_cm-1_per_GPa": 5.9, "kinetic_energy_and_motion": "N 72%, Be 28%; stretches Be–N"}, {"frequency_cm-1": 969, "symmetry": "Eu", "allowed_in": "infrared", "gruneisen_parameter": 0.76, "slope_cm-1_per_GPa": 7.4, "kinetic_energy_and_motion": "N 50%, Be 50%; stretches Be–N"}, {"frequency_cm-1": 1092, "symmetry": "B2g", "allowed_in": "Raman", "gruneisen_parameter": 0.54, "slope_cm-1_per_GPa": 6.0, "kinetic_energy_and_motion": "Be 72%, N 28%; stretches Be–N"}, {"frequency_cm-1": 1112, "symmetry": "A1g", "allowed_in": "Raman", "gruneisen_parameter": 0.74, "slope_cm-1_per_GPa": 8.3, "kinetic_energy_and_motion": "Be 66%, N 34%; stretches Be–N"}], "bulk_modulus_GPa": 99, "percent_change_of_axes_for_1_percent_of_volume": {"a": 0.16, "c": 0.68}}, "ground_state": {"method": "r²SCAN", "program": "dft", "energy_above_hull_meV_per_atom": 0, "magnetic_order": "none"}, "notes_on_the_results": {"notes": ["A separate calculation of its harmonic spectrum, by frozen waves, found no imaginary mode at its own wavevectors."]}, "run_times": {"this_property": ["r²SCAN relaxation in a fixed cell, 5 runs (10 atoms, 7×7×7 k-mesh): from 6 s (1 step) to 15 s (4 steps) on 4 vCPUs (AMD EPYC), summing to 52 s.", "r²SCAN DFPT Γ-point phonons with their ground state, 3 runs (10 atoms, 5×5×5 k-mesh): 10 to 18 s each on 16 vCPUs (Intel Xeon), summing to 42 s.", "Together these used 15 vCPU-minutes."]}}